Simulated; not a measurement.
{"formula": "Pt6AgZn10", "space_group": "P-31m", "property": "relaxed structure and formation energy", "method": {"name": "r²SCAN", "program": "our DFT code", "known_error": "On alloys and other crystals with few anions or none in our tests, it missed measured formation enthalpies by 0.05 eV per atom and volumes by 1.5% on average. Its competing phases and elements may have used any of our builds. Put on one zero, their energies agreed within 0.13 meV per atom in nine of ten, but about one magnetic run in fifty ended in another state."}, "notes": ["A learned potential took the relaxation's first steps, and DFT finished it. No distortion of lower symmetry was looked for, except any that an order of spins or orbitals brings, so the crystal may be unstable against one.", "The values with spin–orbit coupling rest on a further run, with no atom moved. All the others leave it out. In our tests on six compounds, our DFT code and VASP differed by 0.01 eV per atom on average in the coupling's effect on the formation energy.", "The hull is built from a list of measured and predicted phases of these elements, in the same method. Most of those were relaxed by a learned potential and then loosely by DFT, which in a few left the potential's cell as it was.", "In our tests the cohesive energies of 22 transition metals missed by 0.4 eV per atom on average, and a compound carries its elements' errors in proportion.", "The states at the Fermi level are averaged over about 0.1 eV.", "A label such as Zn1 counts that element's sites, in the structure's order.", "The formation energy is relative to fcc Pt, fcc Ag and hcp Zn.", "Our list of phases has no other structure of this formula, so none was compared."], "structure": {"cell": {"a": 7.484, "c": 5.197}, "sites": [["Pt", "6k", 0.3648, 0, 0.2004], ["Ag", "1a", 0, 0, 0], ["Zn", "2c", "1/3", "2/3", 0], ["Zn", "2d", "1/3", "2/3", 0.5], ["Zn", "6k", 0.2923, 0, 0.6834]], "relaxed_in": "r²SCAN", "before_relaxation": {"source": "a calculated one from the Alexandria database", "space_group": "P-31m", "cell": {"a": 7.579, "c": 5.247}, "sites": [["Pt", "6k", 0.3637, 0, 0.1984], ["Ag", "1a", 0, 0, 0], ["Zn", "2c", "1/3", "2/3", 0], ["Zn", "2d", "1/3", "2/3", 0.5], ["Zn", "6k", 0.2933, 0, 0.6821]]}}, "values": {"formation_energy_eV_per_atom": -0.433, "energy_above_hull_meV_per_atom": 81, "cohesive_energy_eV_per_atom": 3.47, "band_gap_eV": 0.0, "states_at_fermi_level_per_eV_per_atom": 0.32, "unenhanced_sommerfeld_coefficient_mJ_per_K2_per_mol_of_atoms": 0.76, "density_g_per_cm3": 12.73, "volume_Å3_per_atom": 14.83, "magnetic_order": "none", "formation_energy_with_spin_orbit_eV_per_atom": -0.406, "band_gap_with_spin_orbit_eV": 0.0, "states_at_fermi_level_with_spin_orbit_per_eV_per_atom": 0.32, "dimensions_of_bonding": 3, "is_polar": false, "nearest_neighbours_Å": {"Pt–Zn": 2.57, "Zn–Zn": 2.6, "Ag–Zn": 2.74}, "neighbours": {"Pt": "9 Zn at 2.57 to 2.85 Å, 1 Pt at 2.90 Å and 1 Ag at 2.92 Å", "Ag": "6 Zn at 2.74 Å and 6 Pt at 2.92 Å", "Zn1": "2 Zn at 2.60 Å and 6 Pt at 2.60 Å", "Zn2": "8 Zn (2 at 2.60 and 6 at 2.83 Å) and 6 Pt at 2.85 Å", "Zn3": "5 Pt at 2.57 to 2.74 Å, 1 Ag at 2.74 Å and 4 Zn (2 at 2.83 and 2 at 2.90 Å)"}, "lowest_mixture_of_other_formulas": [{"formula": "Pt7Zn12", "space_group": "Pbam", "share_of_atoms": 0.894, "formation_energy_eV_per_atom": -0.542, "structure_is_from": "the Materials Project"}, {"formula": "Ag", "share_of_atoms": 0.059}, {"formula": "PtZn", "space_group": "P4/mmm", "share_of_atoms": 0.047, "formation_energy_eV_per_atom": -0.632, "structure_is_from": "the Materials Project"}], "energy_above_that_mixture_meV_per_atom": 81}, "notes_on_the_results": {"notes": ["No lower state came from starting with parallel spins."]}, "run_times": {"relaxation_and_ground_state": ["The learned potential PET-MAD, first guess at the structure, which DFT may not use (17 atoms): 17 s on 4 vCPUs (AMD EPYC).", "Our DFT code, r²SCAN single point, 2 runs (17 atoms): 19 s (175 k-points, light settings) and 27 s (45 k-points, spin-polarised) on 4 vCPUs (Intel Xeon).", "Our DFT code, r²SCAN single point, 3 runs (17 atoms): from 8 s (175 k-points, spin-polarised, light settings) to 16 s (490 k-points) on 16 vCPUs (Intel Xeon), summing to 37 s.", "Our DFT code, r²SCAN relaxation, 2 runs (17 atoms, 5 steps): 11 s (175 k-points) and 28 s (490 k-points) on 16 vCPUs (Intel Xeon).", "Our DFT code, r²SCAN single point with band energies (17 atoms, 162 k-points, bands at 120 k-points): 26 s on 16 vCPUs (Intel Xeon).", "Our DFT code, r²SCAN single point with density of states (17 atoms, 96 k-points, 768-point k-mesh for the density of states): 11 s on 16 vCPUs (Intel Xeon).", "Our DFT code, r²SCAN+SOC single point with density of states (17 atoms, 96 k-points, 768-point k-mesh for the density of states): 52 s on 16 vCPUs (Intel Xeon).", "Together these used 48 vCPU-minutes."]}}